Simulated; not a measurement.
{"formula": "Ti2Te3", "space_group": "P2_1/m", "property": "surface energy and work function", "of": {"face": "(1 0 -1)", "termination": "Te, with Te at 0.32 Å and TiTe at 0.66 Å beneath it as cut"}, "method": {"name": "r²SCAN+rVV10 on a slab", "program": "dft", "known_error": "In our r²SCAN tests on four faces of Fe and Ni, work functions were 0.25 to 1.0 eV too low, and Fe's mean surface energy matched measurement; other magnets' are untested."}, "notes": ["The slab was started in the crystal's magnetic order, and no other was tried at the face.", "The surface stress is rough: in our test on one face of a metal, it went from 0.8 to 1.9 N/m with the mesh and the thickness.", "The moments are sizes, for each element's outermost atoms, however deep those lie. Each is within a sphere whose radius is about 0.4 of its atom's shortest bond, so a change in that bond at the face changes the value by that alone.", "The cut breaks 4.9 Ti–Te (3.01 Å) bonds per nm², for the two new faces together.", "The slab is bare and stoichiometric. A learned potential (PET-OMat) chose its cut and starting positions, from which r²SCAN+rVV10 relaxed it. A reconstruction may have been missed, and no other thickness was tried.", "The values leave out spin–orbit coupling.", "The remaining notes are on the crystal's structure and ground state.", "r²SCAN+rVV10 can give a metal moments that are too large, or that the real one lacks, and can choose the wrong order."], "caution": "Some of these results are doubtful; see the notes after them.", "structure": {"cell": {"a": 7.032, "b": 3.835, "c": 9.749, "beta": 103.41}, "sites": [["Ti", "2e", 0.1207, 0.25, 0.1475], ["Ti", "2e", 0.2973, 0.25, 0.5034], ["Te", "2e", 0.5214, 0.25, 0.3092], ["Te", "2e", 0.7428, 0.25, 0.0073], ["Te", "2e", 0.9709, 0.25, 0.6559]], "relaxed_in": "r²SCAN+rVV10", "starting_structure": "a calculated one from the Open Quantum Materials Database", "slab": {"atoms": 20, "thickness_A": 12.6, "surface_cell": {"a": 3.84, "b": 10.62, "gamma": 90.0}}}, "values": {"surface_energy_J_per_m2": 0.3, "work_function_eV": 4.68, "tensile_surface_stress_averaged_over_directions_N_per_m": 0.4, "outer_atoms_move_out_from_slab_middle_A": {"Te": -0.01}, "moment_within_spheres_of_topmost_atoms_μB": {"Ti": 0.81}, "their_moment_within_spheres_in_the_crystal_μB": {"Ti": 0.96}}, "ground_state": {"method": "r²SCAN+rVV10", "program": "dft", "energy_above_hull_meV_per_atom": 0, "magnetic_order": "ferromagnetic", "kind_of_order_is_decided_in_this_method": false}, "notes_on_the_results": {"notes": ["The atoms of so soft a crystal can stay where the learned potential left them, with forces under the limit, so the outer atoms' moves are unsure.", "The remaining notes are on the crystal's structure and ground state.", "The magnetic order is undecided, since the lowest states are too close to rank with confidence."]}, "run_times": {"this_property": ["The learned potential PET-OMat, first guess at the structure, which DFT may not use (10 atoms): 9 s on 4 vCPUs (AMD EPYC).", "The learned potential PET-OMat, screening and relaxations of candidate slabs, 3 runs (at most 96 atoms): from 44 s (1 face) to 4.2 min (13 faces) on 16 vCPUs, summing to 5.8 min.", "r²SCAN+rVV10 relaxation in a fixed cell, 3 runs (spin-polarised, cell with vacuum): from 79 s (20 atoms, 40 k-points, 4 steps) to 2.7 min (30 atoms, 30 k-points, 7 steps) on 16 vCPUs (AMD EPYC), summing to 5.8 min.", "r²SCAN+rVV10 single point, 6 runs (spin-polarised): from 49 s (10 atoms, 900 k-points) to 2.2 min (30 atoms, 60 k-points, cell with vacuum) on 16 vCPUs (AMD EPYC), summing to 7.1 min.", "Together these used 5.0 vCPU-hours.", "These runs were for 3 cuts of its faces together."]}}